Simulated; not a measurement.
{"formula": "BaRu2P2", "space_group": "I4/mmm", "property": "electron–phonon coupling and superconductivity", "method": {"name": "Harmonic phonons and their coupling to the electrons by linear response in r²SCAN, without spin–orbit coupling, and then the isotropic Eliashberg equations, with an assumed μ* of 0.13, the conventional value (arXiv:cond-mat/9604124), which we take at the phonons' root mean square energy", "program": "dft", "known_error": "In our tests on 39 superconductors it gave 0.3 to 5.5 times the measured transition temperature, and typically 1.3 times, on 20 its λ was typically 1.5 times the value inferred from experiment, and a few metals that hardly superconduct, or don't, got transitions of up to 12 K."}, "notes": ["The mesh of phonons stands for a supercell 11 Å wide. The electrons' smearing of 0.4 eV, with which the phonons were calculated, can hide a weak charge-density wave. For the sums over the Fermi surface, the phonons and their coupling were interpolated onto a much denser mesh.", "A transition temperature of zero means that none was found down to 0.1 K."], "values": {"electron_phonon_coupling_lambda": 0.23, "lambda_by_the_element_that_moves": {"Ba": 0.05, "Ru": 0.11, "P": 0.07}, "three_lowest_branches_share_of_lambda_percent": 22, "most_strongly_coupled_share_of_the_zone_that_gives_half_of_lambda_percent": 24, "superconducting_temperature_K": 0.0, "superconducting_temperature_at_other_mu_star_K": {"0.10": 0, "0.16": 0}, "superconducting_temperature_anisotropic_K": 0.0, "sommerfeld_coefficient_with_phonon_enhancement_mJ_per_K2_per_mol_of_formula_units": 4.8, "states_of_both_spins_at_fermi_level_per_eV_per_atom": 0.33, "plasma_energy_eV": 3.3, "root_mean_square_fermi_speed_1e6_m_per_s": 0.51, "coupling_weighted_logarithmic_mean_phonon_energy_meV": 18, "coupling_weighted_root_mean_square_phonon_energy_meV": 26, "lambda_times_mean_square_phonon_energy_meV2": 160, "phonon_energy_below_which_half_of_lambda_lies_meV": 16, "highest_phonon_energy_meV": 50}, "structure": {"cell": {"a": 4.035, "c": 12.237}, "sites": [["Ba", "2a", 0, 0, 0], ["Ru", "4d", 0, 0.5, 0.25], ["P", "4e", 0, 0, 0.3423]], "relaxed_in": "r²SCAN", "starting_structure": "a calculated one from the Materials Project"}, "ground_state": {"method": "r²SCAN", "program": "dft", "energy_above_hull_meV_per_atom": 0, "magnetic_order": "none"}, "notes_on_the_results": {"notes": ["With an eighth of the points on the mesh for the Fermi surface, λ comes out within 1%. The full mesh's density of states is within 3% of the converged one. The phonons' own mesh wasn't refined. At q = (0.5, 0, 0.5) in the reciprocal axes of the cell that is given, where a distortion would double the primitive cell, the phonons are merely interpolated, so an instability there could be missed."]}, "run_times": {"this_property": ["r²SCAN single point, 2 runs (5 atoms): 5 s (100 k-points) and 11 s (864 k-points) on 4 vCPUs (AMD EPYC).", "r²SCAN relaxation (5 atoms, 400 k-points, 2 steps): 8 s on 4 vCPUs (AMD EPYC).", "r²SCAN DFPT electron–phonon coupling with its ground state, Boltzmann resistivity and Eliashberg equations (5 atoms, 432 k-points, 16-point q-mesh, 8,192-point fine k- and q-mesh): 60 min on 16 vCPUs (AMD EPYC).", "Together these used 16 vCPU-hours."]}}